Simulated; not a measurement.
{"formula": "ScIn(PO4)2", "space_group": "I-4m2", "property": "dielectric response", "method": {"name": "r²SCAN perturbation theory, at 0 K", "program": "dft", "known_error": "In our tests against measurements, in r²SCAN, electronic permittivities under 5, in transition metals' compounds, were typically 10% off (4 crystals), and static ones under 20 were 4% off (85, mostly measured at room temperature)."}, "notes": ["The indices and the reflectance, at normal incidence, hold well below the gap and above the vibrations, and the polarisability is by Clausius and Mossotti's relation. A single permittivity is a mean over directions, and the single index and the reflectance follow from the mean electronic permittivity. The principal indices are listed lowest first, and the birefringence is their spread.", "Tensors have x along a and y in the plane of a and b, and a Born tensor is that of the atom at its site's listed position, with a row for each direction of the field. An element's sites are numbered in the structure's order.", "The listed frequencies are harmonic, at Γ and transverse, with each degenerate set given once. Stability away from Γ wasn't calculated.", "The static permittivity is for a cell that keeps its shape, so it leaves out any part from a piezoelectric strain.", "The remaining notes are on the crystal's structure and ground state.", "The gap in r²SCAN is typically 20 to 30% too narrow, by our tests."], "values": {"static_permittivity": 10.1, "electronic_permittivity": 3.4, "ionic_permittivity": 6.75, "refractive_index": 1.84, "principal_refractive_indices": [1.809, 1.809, 1.91], "birefringence": 0.101, "reflectance_below_the_gap": 0.088, "electronic_polarisability_Å3_per_formula_unit": 13.7, "static_permittivity_tensor": [[9.41, 0, 0], [0, 9.41, 0], [0, 0, 11.6]], "electronic_permittivity_tensor": [[3.27, 0, 0], [0, 3.27, 0], [0, 0, 3.65]], "born_charges_e": [{"site": "Sc", "mean": 3.98, "tensor": [[3.83, 0, 0], [0, 3.83, 0], [0, 0, 4.27]]}, {"site": "In", "mean": 3.72, "tensor": [[3.67, 0, 0], [0, 3.67, 0], [0, 0, 3.84]]}, {"site": "P1", "mean": 3.65, "tensor": [[3.19, 0, 0], [0, 3.19, 0], [0, 0, 4.57]]}, {"site": "P2", "mean": 3.88, "tensor": [[3.57, 0, 0], [0, 3.57, 0], [0, 0, 4.5]]}, {"site": "O1", "mean": -1.87, "tensor": [[-2.33, 0, -0.55], [0, -1.03, 0], [-0.34, 0, -2.25]]}, {"site": "O2", "mean": -1.94, "tensor": [[-2.67, 0, -0.65], [0, -1.1, 0], [-0.57, 0, -2.05]]}], "infrared_active_frequencies_cm-1": [170, 174, 184, 259, 296, 307, 346, 351, 496, 575, 634, 661, 974, 1030, 1046, 1080], "permittivity_that_each_adds": [0.65, 0.33, 0.16, 2.0, 0.31, 2.12, 0.0, 0.08, 0.14, 0.0, 0.11, 0.01, 0.57, 0.02, 0.14, 0.12], "other_optical_frequencies_cm-1": [119, 251, 312, 418, 478, 554, 984, 1012], "highest_polar_longitudinal_frequency_cm-1": 1193}, "structure": {"cell": {"a": 6.642, "c": 5.847}, "sites": [["Sc", "2a", 0, 0, 0], ["In", "2c", 0, 0.5, 0.25], ["P", "2b", 0, 0, 0.5], ["P", "2d", 0, 0.5, 0.75], ["O", "8i", 0.177, 0, 0.6698], ["O", "8i", 0.319, 0, 0.0848]], "relaxed_in": "r²SCAN", "starting_structure": "a calculated one, made by putting other elements into a structure from the Materials Project or the Crystallography Open Database and relaxing it with the learned potential PET-OMat"}, "ground_state": {"method": "r²SCAN", "program": "dft", "energy_above_hull_meV_per_atom": 17, "magnetic_order": "none"}, "notes_on_the_results": {"notes": ["Of the 6.75 that the ions add to the mean permittivity, 2.12 comes from the vibration at 307 cm⁻¹ (kinetic energy 54% Sc and 37% O), 2.00 from that at 259 cm⁻¹ (46% Sc, 34% O and 15% P) and 0.65 from that at 170 cm⁻¹ (41% In, 34% O and 19% P). The polar vibrations' mean frequency, weighted by what each adds and taken over inverse squares, is 265 cm⁻¹.", "The lowest optical vibration's kinetic energy is 100% O, and the highest one's 60% O and 40% P."]}, "run_times": {"this_property": ["r²SCAN DFPT Γ-point phonons, permittivity and Born charges with their ground state (12 atoms, 4×4×4 k-mesh, further k-points of its own for the field's response): 19 s on 16 vCPUs (AMD EPYC)."]}}